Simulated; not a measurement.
{"material": "Rh(001) on BaO-ended BaSnO₃(001) (cubic perovskite structure)", "family": "metal films on oxides and halides", "design": {"metal": "Rh(001)", "substrate": "BaSnO3(001):BaO"}, "interface": "Rh(001) on BaO-ended BaSnO₃(001) (cubic perovskite structure)", "metal_structure": "fcc", "model": "A clean film on a clean face, at 0 K. It is strained to a common cell with at least six of its atoms to a layer, and never to a smaller one or a multiple of that, even where the two lattices match, so it usually meets the face at many different sites. The work of adhesion is the work to part them, or twice the metal's surface energy if that is less. The contact angle follows from it by the Young–Dupré equation.", "method": "r²SCAN+rVV10 with PAW at 450 eV, in the DFT code. The learned potential PET-MAD searched for the face's reconstruction and the film's placing, and DFT relaxed the lowest that it found, with the ceramic's lower half held and the film's outer layers rigid. There is no dipole correction. Each material's crystal and surface energy, and an insulator's band edges, were calculated once beforehand, and aren't among this design's timed runs.", "check_against_measurements": {"summary": "The work of adhesion was compared with published wetting, mostly read at second hand (Harding 1970, Ogino 1973, Li 1992, Gladkikh 2015, and others). Nearly all is of liquid drops, whose works were divided by 0.78, the median ratio of the liquids' measured tensions to the calculated surface energies. On 46 pairs, changes were 0.73 J/m² off, against 0.84 for predicting none, but changes of substrate alone were no better than predicting none, and Fe, Co and Ni on silica came out about 1 J/m² too low. So the least change is supported only for a change of metal. A single contact angle, fitted to all pairs, does better, at 0.60. Pairs that reacted in the laboratory were left out, though some are allowed here, such as Ti on MgO. The angle was not scored, and the height and the barrier are unchecked. Three pairs that were found later, on Y₂O₃ and BaTiO₃, were missed by 0.4 to 0.6 J/m², and leave those figures nearly as they are. Only 16 of the listed crystals were compared, so the rest are unchecked, as are films of Sb, Bi and compounds.", "properties": {"work of adhesion": {"bar": "missed, with an error in a change of 0.73 J/m² where at most 0.45 was allowed, and 73% of signs right where 80% were needed", "least_change_taken_as_resolved": "0.8 J/m²"}}, "failed": {"a work of adhesion's change between two substrates": "an error in a change of 0.68 J/m², against a bar of 0.45 and 0.60 for predicting no change"}}, "warnings": ["A barrier below about 1 eV may be no barrier at all, since r²SCAN's Fermi level stops near its own conduction edge, which lies up to 0.8 eV below HSE06's."], "caution": "Some of these results are doubtful; see the notes after them.", "work_of_adhesion_J_per_m2": 1.09, "work_to_part_J_per_m2": 1.09, "work_to_part_before_sides_relax_J_per_m2": 1.5, "work_to_part_by_PET_MAD_J_per_m2": 0.71, "given_back_as_sides_relax_J_per_m2": {"film": 0.33, "ceramic": 0.08}, "contact_angle_degrees": 130, "metal_surface_energy_J_per_m2": 3.08, "ceramic_surface_energy_mean_of_both_faces_J_per_m2": 1.4, "first_layer_above_highest_ceramic_atom_angstrom": 2.36, "first_layer_to_nearest_ceramic_atom": {"Rh–Ba": {"least_angstrom": 2.77, "mean_angstrom": 3.11, "film_atoms": 9, "film_atoms_near_the_least": 5, "near_means_within_angstrom": 0.35}, "Rh–O": {"least_angstrom": 2.2, "mean_angstrom": 2.92, "film_atoms": 9, "film_atoms_near_the_least": 4, "near_means_within_angstrom": 0.35}, "Rh–Sn": {"least_angstrom": 4.29, "mean_angstrom": 4.79, "film_atoms": 9, "film_atoms_near_the_least": 4, "near_means_within_angstrom": 0.35}}, "in_the_top_angstrom_of_a_cell_of_the_bare_face": "1 O and 1 Ba", "area_angstrom2": 67.8, "film_principal_strains": [0.025, 0.025], "angle_as_laid_between_film_shortest_in_plane_bond_and_face_shortest_repeat_degrees": 0.0, "k_mesh": [3, 3, 1], "electron_barrier_with_HSE06_edges_eV": -0.15, "ceramic_HSE06_gap_on_its_mesh_eV": 2.64, "barrier_range_over_the_middle_atoms_eV": 0.56, "barrier_definition": "The bulk's HSE06 conduction edge, lined up on the electrostatic potential at the slab's middle atoms, less the slab's r²SCAN+rVV10 Fermi level. The range is the span of those atoms' line-ups. That span is between single sites of a thin, relaxed slab, and isn't the mean's error. In 173 test designs the innermost atoms alone moved the mean by at most about 0.25 eV.", "bulk_HSE06_and_r2SCAN_edges_seconds_on_16_CPUs": 5, "structure_relaxed_by_PET_MAD": {"cell_angstrom": [[8.237, 0.0, 0.0], [0.0, 8.237, 0.0], [0.0, 0.0, 25.156]], "elements": ["Ba", "Ba", "Ba", "Ba", "O", "O", "O", "O", "Sn", "Sn", "Sn", "Sn", "O", "O", "O", "O", "O", "O", "O", "O", "Ba", "Ba", "Ba", "Ba", "O", "O", "O", "O", "Sn", "Sn", "Sn", "Sn", "O", "O", "O", "O", "O", "O", "O", "O", "Rh", "Rh", "Rh", "Rh", "Rh", "Rh", "Rh", "Rh", "Rh", "Rh", "Rh", "Rh", "Rh", "Rh", "Rh", "Rh", "Rh", "Rh", "Rh", "Rh", "Rh", "Rh", "Rh", "Rh", "Rh", "Rh", "Rh", "Rh", "Rh", "Rh", "Rh", "Rh", "Rh", "Rh", "Rh", "Rh"], "positions_angstrom": [[-0.0, 0.002, 11.445], [-0.001, 4.119, 11.519], [4.118, 0.0, 11.519], [4.115, 4.118, 11.559], [1.973, 6.267, 11.77], [1.974, 1.973, 11.77], [6.267, 6.267, 11.769], [6.27, 1.97, 11.769], [2.055, 6.183, 9.604], [2.056, 2.056, 9.604], [6.183, 6.183, 9.604], [6.183, 2.056, 9.604], [0.001, 6.16, 9.591], [0.002, 2.078, 9.591], [4.119, 6.164, 9.692], [4.119, 2.073, 9.692], [2.08, 0.002, 9.592], [2.076, 4.119, 9.692], [6.162, 0.001, 9.59], [6.166, 4.119, 9.692], [0.0, 0.0, 7.528], [0.0, 4.118, 7.528], [4.118, 0.0, 7.528], [4.118, 4.118, 7.528], [2.059, 6.178, 7.528], [2.059, 2.059, 7.528], [6.177, 6.178, 7.528], [6.177, 2.059, 7.528], [2.059, 6.177, 5.517], [2.059, 2.059, 5.517], [6.178, 6.177, 5.517], [6.178, 2.059, 5.517], [0.0, 6.177, 5.5], [0.0, 2.059, 5.5], [4.118, 6.177, 5.5], [4.118, 2.059, 5.5], [2.06, 8.236, 5.5], [2.06, 4.118, 5.5], [6.178, 8.236, 5.5], [6.178, 4.118, 5.5], [9.786, 6.69, 13.851], [9.656, 4.121, 14.251], [9.788, 9.789, 13.85], [6.688, 6.689, 13.85], [6.813, 4.12, 14.25], [6.69, 9.784, 13.854], [12.355, 6.819, 14.252], [12.353, 4.121, 14.39], [12.356, 9.66, 14.252], [10.883, 8.242, 15.85], [10.926, 5.547, 15.994], [10.926, 2.7, 15.995], [8.233, 8.245, 15.558], [8.231, 5.592, 15.848], [8.232, 2.66, 15.854], [5.584, 8.242, 15.851], [5.538, 5.546, 15.995], [5.538, 2.7, 15.995], [9.605, 6.869, 17.762], [9.605, 4.123, 17.762], [9.605, 9.614, 17.762], [6.86, 6.869, 17.762], [6.86, 4.123, 17.762], [6.86, 9.614, 17.762], [12.351, 6.869, 17.762], [12.351, 4.123, 17.762], [12.351, 9.614, 17.762], [10.978, 8.241, 19.656], [10.978, 5.496, 19.656], [10.978, 2.75, 19.656], [8.232, 8.241, 19.656], [8.232, 5.496, 19.656], [8.232, 2.75, 19.656], [5.487, 8.241, 19.656], [5.487, 5.496, 19.656], [5.487, 2.75, 19.656]]}, "structure_relaxed_by_DFT": {"cell_angstrom": [[8.237, 0.0, 0.0], [0.0, 8.237, 0.0], [0.0, 0.0, 25.156]], "elements": ["Ba", "Ba", "Ba", "Ba", "O", "O", "O", "O", "Sn", "Sn", "Sn", "Sn", "O", "O", "O", "O", "O", "O", "O", "O", "Ba", "Ba", "Ba", "Ba", "O", "O", "O", "O", "Sn", "Sn", "Sn", "Sn", "O", "O", "O", "O", "O", "O", "O", "O", "Rh", "Rh", "Rh", "Rh", "Rh", "Rh", "Rh", "Rh", "Rh", "Rh", "Rh", "Rh", "Rh", "Rh", "Rh", "Rh", "Rh", "Rh", "Rh", "Rh", "Rh", "Rh", "Rh", "Rh", "Rh", "Rh", "Rh", "Rh", "Rh", "Rh", "Rh", "Rh", "Rh", "Rh", "Rh", "Rh"], "positions_angstrom": [[-0.0, 0.0, 11.454], [-0.0, 4.119, 11.512], [4.118, 0.0, 11.512], [4.118, 4.119, 11.548], [1.97, 6.267, 11.712], [1.97, 1.97, 11.712], [6.267, 6.267, 11.712], [6.267, 1.97, 11.712], [2.053, 6.184, 9.606], [2.053, 2.053, 9.605], [6.184, 6.184, 9.606], [6.184, 2.053, 9.606], [0.0, 6.16, 9.549], [0.0, 2.078, 9.549], [4.118, 6.163, 9.65], [4.118, 2.074, 9.65], [2.077, 0.0, 9.55], [2.074, 4.119, 9.65], [6.159, 0.0, 9.549], [6.163, 4.119, 9.65], [0.0, 0.0, 7.528], [0.0, 4.118, 7.528], [4.118, 0.0, 7.528], [4.118, 4.118, 7.528], [2.059, 6.178, 7.528], [2.059, 2.059, 7.528], [6.177, 6.178, 7.528], [6.177, 2.059, 7.528], [2.059, 6.177, 5.517], [2.059, 2.059, 5.517], [6.178, 6.177, 5.517], [6.178, 2.059, 5.517], [0.0, 6.177, 5.5], [0.0, 2.059, 5.5], [4.118, 6.177, 5.5], [4.118, 2.059, 5.5], [2.06, 8.236, 5.5], [2.06, 4.118, 5.5], [6.178, 8.236, 5.5], [6.178, 4.118, 5.5], [9.79, 6.683, 13.836], [9.65, 4.12, 14.238], [9.79, 9.793, 13.836], [6.681, 6.684, 13.836], [6.822, 4.12, 14.237], [6.682, 9.792, 13.836], [12.354, 6.824, 14.238], [12.354, 4.12, 14.319], [12.354, 9.653, 14.237], [10.868, 8.238, 15.816], [10.945, 5.529, 15.975], [10.945, 2.711, 15.975], [8.236, 8.238, 15.694], [8.236, 5.606, 15.816], [8.236, 2.634, 15.816], [5.603, 8.238, 15.816], [5.526, 5.529, 15.975], [5.526, 2.711, 15.975], [9.608, 6.866, 17.736], [9.608, 4.12, 17.736], [9.608, 9.611, 17.736], [6.863, 6.866, 17.736], [6.863, 4.12, 17.736], [6.863, 9.611, 17.736], [12.354, 6.866, 17.736], [12.354, 4.12, 17.736], [12.354, 9.611, 17.736], [10.981, 8.238, 19.63], [10.981, 5.493, 19.63], [10.981, 2.747, 19.63], [8.236, 8.238, 19.63], [8.236, 5.493, 19.63], [8.236, 2.747, 19.63], [5.49, 8.238, 19.63], [5.49, 5.493, 19.63], [5.49, 2.747, 19.63]]}, "notes_on_the_results": {"known_limit": "The work to part is the strained film's, while the metal's surface energy is the unstrained one. The contact angle, the cap on the work of adhesion and any interface energy therefore mix the two, and may be biased where the strain changes the film's area by over 5%, as it does in this cell. The size of that bias wasn't calculated. The size of a negative barrier is unsure. Such a value says only that this method finds no barrier, with r²SCAN+rVV10's Fermi level above even HSE06's bulk conduction edge. On this face the value doesn't converge with the slab's thickness, as the ceramic's edge slopes right through the slab, perhaps because the film charges its tin-ended far face. "}, "run_times": ["search of a film's placings with PET-MAD (76 atoms): 88 s on 16 vCPUs (Intel Xeon).", "r²SCAN+rVV10 relaxation of a slab, 5 runs (36 to 76 atoms): 33 to 252 s each on 16 vCPUs (AMD EPYC, Intel Xeon).", "r²SCAN+rVV10 levels of a slab (76 atoms): 56 s on 16 vCPUs (AMD EPYC)."]}